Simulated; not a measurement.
{"formula": "Cr3C2", "space_group": "Pnma", "property": "the elastic constants, and the bulk, shear and Young's moduli", "method": {"name": "small strains, starting from the crystal as relaxed in vdW-DF-cx", "program": "VASP 6.6.1", "run_in": "vdW-DF-cx", "as_run": ["VASP strained the relaxed crystal, in vdW-DF-cx."], "in_general": "The cell is strained slightly along each independent direction, its atoms are relaxed, and the elastic constants are read from the stresses, in the ground state's own method and magnetic order. The moduli are Hill's means for a dense polycrystal at 0 K. They say how a perfect crystal gives at first, and nothing of when it yields or breaks. Our DFT code, VASP or ABINIT gives the forces and stresses, and our own scripts fit the constants to them. Outside our DFT code they also relax the atoms, and they correct VASP's stress for its cutoff."}, "notes": ["VASP strained the relaxed crystal, in vdW-DF-cx."], "values": {"bulk_modulus_in_GPa": 343, "shear_modulus_in_GPa": 181, "Young's_modulus_in_GPa": 462}, "structure": {"cell": {"a": 5.436, "b": 2.771, "c": 11.374}, "sites": [["Cr", "4c", 0.0132, 0.25, 0.0972], ["Cr", "4c", 0.1868, 0.25, 0.7264], ["Cr", "4c", 0.3679, 0.25, 0.9317], ["C", "4c", 0.0964, 0.25, 0.2974], ["C", "4c", 0.2396, 0.25, 0.5486]], "relaxed_in": "vdW-DF-cx", "starting_structure": "a measured one from the Crystallography Open Database"}, "notes_on_the_results": {"notes": ["Elastic constants in GPa (atoms relaxed under strains of about 2%, x along a and y in the plane of a and b): C₁₁ = 518, C₁₂ = 236, C₁₃ = 247, C₂₂ = 592, C₂₃ = 239, C₃₃ = 533, C₄₄ = 245, C₅₅ = 131, C₆₆ = 258.", "A polycrystal, by Hill's mean: bulk modulus 343 GPa, shear modulus 181 GPa, Young's modulus 462 GPa, Poisson's ratio 0.28."]}, "run_times": {"this_calculation": ["The learned potential PET-OMat, finite-difference Hessian to precondition DFT's relaxation, 6 runs (20 atoms): 12 to 13 s each on 4 vCPUs (AMD EPYC), summing to 77 s.", "VASP, vdW-DF-cx relaxation in a fixed cell for the elastic constants, 6 runs (20 atoms, 1,155 k-points): from 51 min (3 steps) to 2.5 h (8 steps) on 32 vCPUs, summing to 11 h.", "Together these used 339 vCPU-hours."]}}